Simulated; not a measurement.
{"formula": "Ca2CuIrO6", "space_group": "P-1", "property": "Bader charges", "method": {"name": "r²SCAN+U (U = 3 eV on Cu), with Bader's analysis of the density", "program": "our DFT code", "known_error": "In our tests on over 100 crystals, our DFT code's and VASP's mean charges of an element differed by 0.01 e in the median, and by about 0.3 e at most, in perchlorates, where our DFT code's match a calculation with all the electrons."}, "notes": ["A Bader charge is not an oxidation state: in a salt it's usually smaller, and in an alloy it also counts how the atoms share the space.", "Our own script averages the atoms' charges, and gives any maximum of the density on a bond between two like atoms of a non-metal or metalloid to those atoms.", "The values leave out spin–orbit coupling.", "The remaining notes are on the crystal's structure and ground state.", "With spin–orbit coupling a gap in r²SCAN+U is usually too narrow, so it needn't be nearer the real one than the gap without.", "The magnetic orders were compared without spin–orbit coupling, which is strong on Ir, and can change which is lowest.", "r²SCAN+U can choose the wrong magnetic order, or give one to a crystal that really has none.", "Where Cu is beyond divalent, the gap and the moments can be false: r²SCAN with a U gave both to LaCuO₃, whose films are paramagnetic metals (Wang et al., arXiv:2504.07369, 2025)."], "caution": "The crystal's structure or ground state is in some doubt; see the notes after the results.", "values": {"mean_charges_e": {"Ca": 1.62, "Cu": 1.26, "Ir": 2.25, "O": -1.13}, "mean_basin_volumes_Å3": {"Ca": 11.7, "Cu": 9.0, "Ir": 10.4, "O": 12.3}}, "structure": {"cell": {"a": 5.24, "b": 5.309, "c": 5.575, "alpha": 118.41, "beta": 117.17, "gamma": 90}, "sites": [["Ca", "2i", 0.2346, 0.7259, 0.4602], ["Cu", "1a", 0, 0, 0], ["Ir", "1e", 0.5, 0.5, 0], ["O", "2i", 0.1824, 0.6836, 0.9871], ["O", "2i", 0.2377, 0.2067, 0.5551], ["O", "2i", 0.3625, 0.2681, 0.1237]], "relaxed_in": "r²SCAN+U (U = 3 eV on Cu)", "starting_structure": "a calculated one from the Alexandria database"}, "ground_state": {"method": "r²SCAN+U", "program": "our DFT code", "energy_above_hull_meV_per_atom": 28, "magnetic_order": "antiferromagnetic"}, "notes_on_the_results": {"notes": ["The remaining notes are on the crystal's structure and ground state.", "Another structure of this formula, one from the Materials Project in space group P2_1/c, lies 26 meV per atom below the crystal.", "The crystal has moments on Ir, which has no U, and in our tests on such compounds the gap in r²SCAN+U was typically a third of HSE06's."]}, "run_times": {"this_property": ["Our DFT code, r²SCAN+U single point with Bader charges (20 atoms, 224 k-points, spin-polarised): 46 s on 16 vCPUs (AMD EPYC)."]}}